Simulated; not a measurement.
{"fragment": "CH3F", "formula": "CH3F", "face": "Ru(0001)", "about": "Part of a network of reactions for the thermal atomic layer deposition of Ru on itself. The slab was cut from the crystal at rev-vdW-DF2's lattice (a = 2.711, c = 4.276 Å), and is 6.4 Å thick, with its lowest 50% of atoms held. In rev-vdW-DF2's tests of this slab with Cl, CO and an adatom, a finer k-mesh than the energies' moved an energy of adsorption by up to 0.01 eV (0.5%), a wider cell (where the site was the same) by 0.01 eV (0.6%), and more held layers by 0.07 eV (3.3%), where the percentages are of those energies' mean size.", "method": "Plane-wave PAW DFT. rev-vdW-DF2 made the structures and vibrations, from starts that learned potentials proposed, and r²SCAN+rVV10, optB88-vdW and RPBE are single points on those structures. optB88-vdW is close kin to rev-vdW-DF2, so their agreement shows little, and RPBE has no dispersion, so it binds large fragments too weakly. A star marks what is adsorbed. Each fragment is alone in its cell on a clean face, where a film that grows is crowded and rough. Energies are electronic, with no zero-point energy unless they say so. The slab is Ru64, with its lowest 32 atoms held, in a cell of 1.02 nm² by 25 Å, with a dipole correction. Its k-mesh is 2×2 shifted for structures and 3×3 shifted for energies, which are extrapolated from a Gaussian smearing of 0.2 eV. Each energy had a search for lower electronic states. rev-vdW-DF2's also tested for a magnet, and the other methods have spin only where it found one. Free molecules and solids were relaxed in rev-vdW-DF2 too, in cells and meshes of their own, and each method has one cutoff for them and the slab. Atoms count as bonded within 1.22 times the sum of their covalent radii plus 0.1 Å, and hollows of different stacking aren't told apart. Wavenumbers are with the slab held still, so by the reduced mass the stretch of a bond to one of its atoms is too low, by up to about half where that atom is much the lighter.", "search": "The learned potential PET-MAD relaxed 40 starts, which were made by docking it at random sites. It then tried 16 changes to the lowest. Another learned potential relaxed 96 more starts. DFT relaxed 4 of the proposed structures.", "known_errors": ["Against 9 binding energies of H, O and small molecules on Ru, Rh and Ir, derived from measurements, the mean absolute error was 0.33 eV (29% of the mean size) in rev-vdW-DF2, 0.49 (43%) in r²SCAN+rVV10, 0.33 (29%) in optB88-vdW and 0.29 (25%) in RPBE. In rev-vdW-DF2, all of them were too strong. RPBE's error is mostly that of NH₃ and two alkanes, which it binds too weakly or not at all. In rev-vdW-DF2, 7 differences between them of over 0.2 eV (0.61 on average) were 25% off, and 100% had the right sign. So rev-vdW-DF2 missed our pass mark (0.2 eV and 25%, with differences under 50% off and 85% right in sign). Trends between faces are barely tested. No measured case had a halogen, a precursor or a large ligand, or was on Mo or a compound.", "A random 75 early fragments were searched again, about three times as hard and from another seed. In rev-vdW-DF2 that found a state over 0.1 eV lower (3% of a mean formation energy) in 6 of them, by at most 0.8 eV. The larger ones among them had had about 50 to 65 starts on PET-MAD, where later ones have 112."], "adsorption_energy_eV": {"reaction": "CH3F(g) → CH3F*", "rev-vdW-DF2": -0.28, "r²SCAN+rVV10": -0.42, "optB88-vdW": -0.33, "RPBE": 0.15, "range": "0.57 eV, 193% of their mean size (0.14 eV without RPBE)", "signs": "differ, but only by RPBE's"}, "formation_energy_eV": {"reaction": "CH4(g) + HF(g) → CH3F* + H2(g)", "rev-vdW-DF2": 0.83, "r²SCAN+rVV10": 0.78, "optB88-vdW": 0.74, "RPBE": 1.36, "range": "0.62 eV, 67% of their mean size (0.09 eV without RPBE)", "signs": "agree"}, "desorption": {"about": "Whole, by detailed balance with an ideal gas, assuming that every collision sticks with no barrier, on 15 sites a nm². It may react sooner. The adsorbate's atoms vibrate harmonically on a rigid slab, with imaginary modes and those under 50 cm⁻¹ raised to that, which understates the entropy of what is loosely bound.", "°C": [200, 300, 400], "rev-vdW-DF2_zero_point_change_on_adsorbing_eV": 0.02, "free_energy_of_adsorption_at_10_Pa_eV": {"rev-vdW-DF2": [0.74, 0.94, 1.14], "r²SCAN+rVV10": [0.61, 0.8, 1.0], "optB88-vdW": [0.69, 0.89, 1.09]}, "log10_rate_constant_per_s": {"rev-vdW-DF2": [12.1, 12.4, 12.6], "r²SCAN+rVV10": [10.6, 11.2, 11.5], "optB88-vdW": [11.5, 11.9, 12.2], "range": [1.5, 1.2, 1.1]}, "unbound_at_this_structure_or_too_weakly_bound_for_a_rate_in": ["RPBE"]}, "in_rev-vdW-DF2": {"bonded": "no bond to the slab", "bonds_to_the_slab_Å": "none, and the nearest contact is 2.48 Å", "own_bonds_Å": {"C1–H2": 1.1, "C1–H3": 1.1, "C1–H4": 1.1, "C1–F5": 1.42}, "bader_charge_e": -0.03, "bader_charges_e": {"C1": 0.49, "H2": 0.04, "H3": 0.05, "H4": 0.04, "F5": -0.66}, "work_function_eV": {"clean": 5.3, "with_it": 4.64}, "largest_move_of_a_slab_atom_Å": 0.02, "wavenumbers_cm-1": "28 46 60 104 107 158 925 1136 1138 1407 1423 1426 2945 3036 3057", "structure_Å": "C1 0.00 0.00 3.33; H2 -0.92 0.55 3.09; H3 0.00 -0.36 4.36; H4 0.88 0.61 3.11; F5 0.05 -1.16 2.50"}, "run_times": ["a search for a fragment's poses with the learned potential PET-MAD (69 atoms): 153 s on 16 vCPUs (AMD EPYC).", "relaxations with a learned potential, and not DFT (69 atoms): 4 s on one shared H100.", "rev-vdW-DF2 relaxation of a slab, 5 runs (64 to 69 atoms): 29 to 224 s each on 16 vCPUs (AMD EPYC).", "rev-vdW-DF2 single point on a slab, with a search for lower electronic states, 3 runs (64 to 69 atoms): 18 to 384 s each on 16 vCPUs (AMD EPYC).", "r²SCAN+rVV10 single point on a slab, with a search for lower electronic states, 2 runs (64 to 69 atoms): 115 to 243 s each on 16 vCPUs (AMD EPYC).", "optB88-vdW single point on a slab, with a search for lower electronic states, 2 runs (64 to 69 atoms): 35 to 86 s each on 16 vCPUs (AMD EPYC).", "RPBE single point on a slab, with a search for lower electronic states, 2 runs (64 to 69 atoms): 31 to 82 s each on 16 vCPUs (AMD EPYC).", "rev-vdW-DF2 force constants of an adsorbate by finite differences in the DFT code (69 atoms): 606 s on 16 vCPUs (AMD EPYC)."]}